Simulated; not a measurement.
{"material": "AuAl₂ on GaAs(001)", "family": "semiconductors under one contact", "design": {"semiconductor": "GaAs", "face": "(001)", "contact": "AuAl2"}, "name": "AuAl₂ on GaAs(001)", "semiconductor": "GaAs", "semiconductor_face": "(001)", "contact": "AuAl2", "contact_structure": "fluorite type", "contact_space_group": "Fm-3m", "spin": "none, so any magnetic order is left out", "terminating_element": null, "segregated_element": null, "method": "Periodic cells of alternating semiconductor and contact, each with two interfaces and its own orientation of the contact, which takes the strain. The learned potential PET-MAD chose each cell's endings and arrangement. Our DFT code then relaxed all but the semiconductor's middle in r²SCAN (PAW, 480 eV). A barrier joins r²SCAN's Fermi level to the bulk's HSE06 band edges through the electrostatic potential in that middle, with spin–orbit coupling in the valence edge. It and the interface energy are means of the cell's two interfaces. The interface energy is against the bulk semiconductor and the strained contact, whose strain energy is the learned potential's, at the chemical potentials given, which are in the middle of any range that is left free, and against the pure element for any added atoms. That with no reservoir has each cell at the potentials that favour it least, of those that the two crystals allow. A relaxation has settled once its forces are under 0.12 eV/Å and the next step promises under 0.03 eV, or once they are under 0.35 eV/Å and two steps have gained under 0.03 eV.", "check_against_measurements": {"summary": "The calculated electron barriers were compared with 84 published values, for cleanly laid metals and a few silicides on 16 semiconductors, and their difference between two semiconductors under one contact was 0.42 eV off (root mean square), or 0.38 eV without two partly finished cases. Diamond, SiC, GaN and ZnO were then set aside, as their barriers had been 0.6 to 1.2 eV off in separate checks of changing the contact, and on the other eleven it was 0.30 eV off, against 0.58 eV for predicting none, with barriers that were 0.16 eV too low on average, and nearly 0.4 eV on ZnS, ZnTe and CdTe. The difference between two contacts on one III–V crystal was worse than predicting none, and so was that between two nitrides or other such compounds on Si or Ge. On Ge, counting a later comparison, six of the seven contacts that were calculated under 0.35 eV measure 0.49 to 0.60. The ordered alloys, InAs, GaSb, AlSb, AlP, BP, BAs, BeTe, CdSe, the polar faces of CdS, compound contacts on any of these but Si and Ge, hole barriers, interface energies and the effect of changing the face are unchecked.", "properties": {"electron barrier": {"bar": "missed, with an error in a change of 0.42 eV, against a bar of 0.40 and 1.50 for predicting no change, once two partly finished cases are counted", "least_change_taken_as_resolved": "0.45 eV"}}, "failed": {"a barrier's change between two contacts on one III–V crystal": "an error in a change of 0.22 eV, against a bar of 0.40 and 0.17 for predicting no change", "a barrier's change between two nitrides or other such compounds on Si or Ge": "an error in a change of 0.36 eV, against a bar of 0.40 and 0.26 for predicting no change"}}, "notes": ["arsenic's chemical potential is against its layers as r²SCAN relaxed them, which lie much further apart than in grey arsenic", "every interface is clean and at 0 K; the search lets the outer 3 to 4 Å of each crystal mix, which for a reactive metal can take up most or all of the contact, as that may be only 11 Å thick", "the search is short and can miss the lowest arrangement, and the barriers have no image lowering or band bending", "the k-mesh is shifted to leave out the zone's centre, so states at a band's very edge aren't sampled; a negative barrier means that the Fermi level lies in the band, and its size is rough", "VASP supplied the band edges' small steps from the k-mesh to the true extrema, and the spin–orbit shift"], "caution": "Some of these results are doubtful; see the notes after them.", "electron_barrier_eV": 0.77, "hole_barrier_eV": 0.46, "hse06_band_gap_eV": 1.23, "interface_energy_J_per_m2": 0.9, "interface_energy_with_no_reservoir_J_per_m2": 1.22, "values_are": "means over the cells", "cells_without_a_result": 0, "barrier_standard_error_eV": 0.1, "barrier_standard_error_is": "from these cells' scatter", "chemical_potentials_against_the_elements_eV": {"Ga": -0.45, "As": -0.45, "Au": -0.73, "Al": -0.36}, "cells": [{"contact_face": "(100)", "contact_strains_percent": [5.5, 5.5], "area_angstrom2": 80.4, "formula": "Al34As45Au16Ga40", "electron_barrier_eV": 0.96, "hole_barrier_eV": 0.26, "interface_energy_J_per_m2": 0.88, "k_mesh": [4, 4, 1], "largest_force_eV_per_angstrom": 0.071, "relaxation_settled": true, "thickest_mixed_layer_angstrom": 0.0, "contact_atoms": 50, "contact_atoms_over_3.6_angstrom_from_the_semiconductors": 32, "structure_from_the_learned_potential": {"lattice_angstrom": [[4.01, 8.019, 0.0], [-8.019, 4.01, 0.0], [-0.983, -2.993, 36.336]], "species": ["Al", "Al", "Al", "Al", "Al", "Al", "Al", "Al", "Au", "Au", "Au", "Au", "Al", "Al", "Al", "Al", "Al", "As", "As", "As", "As", "As", "Ga", "Ga", "Ga", "Ga", "Ga", "As", "As", "As", "As", "As", "Ga", "Ga", "Ga", "Ga", "Ga", "As", "As", "As", "As", "As", "Ga", "Ga", "Ga", "Ga", "Ga", "As", "As", "As", "As", "As", "Ga", "Ga", "Ga", "Ga", "Ga", "As", "As", "As", "As", "As", "Ga", "Ga", "Ga", "Ga", "Ga", "As", "As", "As", "As", "As", "Ga", "Ga", "Ga", "Ga", "Ga", "As", "As", "As", "As", "As", "Ga", "Ga", "Ga", "Ga", "Ga", "As", "As", "As", "As", "As", "Ga", "Ga", "Ga", "Ga", "Ga", "As", "As", "As", "As", "As", "Al", "Al", "Al", "Al", "Al", "Au", "Au", "Au", "Au", "Al", "Al", "Al", "Al", "Al", "Al", "Al", "Al", "Au", "Au", "Au", "Au", "Al", "Al", "Al", "Al", "Al", "Al", "Al", "Al", "Au", "Au", "Au", "Au"], "cartesian_positions_angstrom": [[3.514, 7.914, -15.448], [0.483, 4.108, -15.456], [-6.008, 5.487, -15.33], [-2.041, 2.551, -15.314], [-3.342, 6.401, -15.291], [-0.682, 9.629, -15.28], [-0.353, 6.761, -15.26], [-3.661, 9.277, -15.276], [-6.277, 3.265, -14.241], [-1.741, 4.767, -14.225], [-5.394, 7.69, -14.23], [1.381, 8.361, -14.218], [-4.012, 4.0, -13.033], [3.656, 8.03, -12.758], [0.358, 3.991, -12.761], [-0.667, 7.977, -12.628], [-3.359, 8.04, -12.632], [-4.0, 2.043, -11.427], [-4.015, 5.956, -11.424], [0.003, 2.0, -11.372], [0.006, 5.964, -11.334], [-4.012, 10.06, -11.335], [-2.028, 2.014, -9.954], [-5.986, 5.997, -9.953], [-2.033, 5.921, -9.94], [-1.972, 10.109, -9.943], [2.006, 6.011, -9.894], [-2.006, 8.016, -8.586], [-6.011, 7.998, -8.513], [2.007, 8.033, -8.512], [-2.013, 3.974, -8.474], [-6.003, 4.036, -8.475], [-0.022, 8.017, -7.125], [-3.986, 8.019, -7.123], [0.009, 4.002, -7.086], [-0.005, 0.005, -7.086], [-4.009, 4.006, -7.06], [-4.015, 1.987, -5.667], [-4.003, 6.025, -5.668], [-4.008, 10.017, -5.678], [0.001, 2.003, -5.659], [-0.001, 6.019, -5.679], [2.005, 6.015, -4.253], [-2.005, 2.005, -4.253], [-2.005, 6.015, -4.253], [-2.005, 10.024, -4.253], [-6.015, 6.015, -4.253], [2.005, 8.019, -2.835], [-2.005, 4.01, -2.835], [-2.005, 8.019, -2.835], [-6.015, 4.01, -2.835], [2.005, 4.01, -2.835], [-4.01, 8.019, -1.418], [4.01, 8.019, -1.418], [0.0, 4.01, -1.418], [0.0, 8.019, -1.418], [-4.01, 4.01, -1.418], [-4.01, 10.024, 0.0], [0.0, 2.005, 0.0], [0.0, 6.015, 0.0], [-4.01, 2.005, 0.0], [-4.01, 6.015, 0.0], [-2.005, 6.015, 1.418], [-2.005, 10.024, 1.418], [-6.015, 6.015, 1.418], [2.005, 6.015, 1.418], [-2.005, 2.005, 1.418], [-2.005, 8.019, 2.835], [-6.015, 4.01, 2.835], [2.005, 4.01, 2.835], [2.005, 8.019, 2.835], [-2.005, 4.01, 2.835], [0.0, 4.01, 4.253], [0.0, 8.019, 4.253], [-4.01, 4.01, 4.253], [-4.01, 8.019, 4.253], [0.0, 0.0, 4.253], [-0.001, 6.014, 5.659], [-4.026, 2.01, 5.667], [-4.016, 6.013, 5.678], [-4.005, 10.025, 5.679], [0.014, 1.998, 5.668], [-2.007, 2.007, 7.059], [-1.999, 6.024, 7.088], [1.996, 6.01, 7.088], [-2.007, 10.05, 7.125], [-6.014, 5.995, 7.124], [1.968, 8.032, 8.474], [-1.978, 4.0, 8.475], [-1.988, 8.022, 8.512], [1.985, 4.01, 8.513], [-6.016, 4.012, 8.587], [-4.011, 8.023, 9.893], [3.916, 8.053, 9.94], [-3.922, 3.984, 9.947], [-0.018, 3.988, 9.952], [0.01, 8.048, 9.958], [-4.058, 10.026, 11.331], [-3.97, 6.024, 11.336], [-0.005, 6.015, 11.371], [-0.056, 2.017, 11.426], [-3.97, 1.998, 11.435], [-5.986, 5.366, 12.627], [-2.052, 10.702, 12.633], [-1.992, 6.367, 12.765], [1.986, 5.664, 12.757], [-2.011, 2.011, 13.033], [-1.637, 8.65, 14.201], [1.658, 3.393, 14.218], [2.765, 7.765, 14.239], [-2.745, 4.277, 14.254], [-4.749, 5.684, 15.271], [-3.249, 10.365, 15.265], [0.4, 1.338, 15.284], [-4.389, 2.686, 15.307], [0.549, 8.055, 15.335], [-0.532, 4.007, 15.345], [-2.104, 6.531, 15.462], [2.121, 5.528, 15.451], [-6.004, 4.015, 16.857], [-1.996, 2.031, 16.655], [-4.009, 8.02, 16.608], [0.008, 6.039, 16.885], [-5.025, 6.066, 18.168], [-0.973, 3.976, 18.202], [-2.98, 9.965, 18.144], [0.99, 8.117, 18.181], [0.013, 1.064, 18.123], [-3.994, 2.985, 18.181], [2.01, 4.925, 18.168], [-2.024, 7.112, 18.223], [-0.995, 9.054, 19.717], [3.008, 7.028, 19.454], [-2.993, 5.022, 19.474], [1.01, 3.004, 19.751]]}, "structure_relaxed_in_r2scan": {"lattice_angstrom": [[4.01, 8.019, 0.0], [-8.019, 4.01, 0.0], [-0.982, -2.997, 36.356]], "species": ["Al", "Al", "Al", "Al", "Al", "Al", "Al", "Al", "Au", "Au", "Au", "Au", "Al", "Al", "Al", "Al", "Al", "As", "As", "As", "As", "As", "Ga", "Ga", "Ga", "Ga", "Ga", "As", "As", "As", "As", "As", "Ga", "Ga", "Ga", "Ga", "Ga", "As", "As", "As", "As", "As", "Ga", "Ga", "Ga", "Ga", "Ga", "As", "As", "As", "As", "As", "Ga", "Ga", "Ga", "Ga", "Ga", "As", "As", "As", "As", "As", "Ga", "Ga", "Ga", "Ga", "Ga", "As", "As", "As", "As", "As", "Ga", "Ga", "Ga", "Ga", "Ga", "As", "As", "As", "As", "As", "Ga", "Ga", "Ga", "Ga", "Ga", "As", "As", "As", "As", "As", "Ga", "Ga", "Ga", "Ga", "Ga", "As", "As", "As", "As", "As", "Al", "Al", "Al", "Al", "Al", "Au", "Au", "Au", "Au", "Al", "Al", "Al", "Al", "Al", "Al", "Al", "Al", "Au", "Au", "Au", "Au", "Al", "Al", "Al", "Al", "Al", "Al", "Al", "Al", "Au", "Au", "Au", "Au"], "cartesian_positions_angstrom": [[3.465, 7.899, -15.422], [0.536, 4.108, -15.43], [-5.96, 5.452, -15.349], [-2.059, 2.579, -15.327], [-3.301, 6.401, -15.276], [-0.704, 9.638, -15.262], [-0.339, 6.767, -15.275], [-3.681, 9.262, -15.272], [-6.309, 3.272, -14.219], [-1.706, 4.755, -14.215], [-5.377, 7.64, -14.159], [1.361, 8.392, -14.171], [-3.983, 4.0, -13.033], [3.653, 8.044, -12.748], [0.34, 3.974, -12.75], [-0.682, 7.972, -12.599], [-3.324, 8.06, -12.602], [-3.996, 2.054, -11.419], [-4.034, 5.958, -11.425], [-0.001, 2.0, -11.349], [0.012, 5.965, -11.327], [-4.02, 10.066, -11.326], [-2.03, 2.022, -9.942], [-5.99, 5.992, -9.942], [-2.037, 5.918, -9.942], [-1.978, 10.119, -9.936], [2.005, 6.012, -9.885], [-2.005, 8.017, -8.592], [-6.012, 7.997, -8.51], [2.0, 8.037, -8.509], [-2.016, 3.976, -8.465], [-6.004, 4.041, -8.462], [-0.025, 8.017, -7.121], [-3.986, 8.018, -7.121], [0.009, 4.003, -7.082], [-0.01, 0.004, -7.081], [-4.009, 4.009, -7.05], [-4.016, 1.988, -5.669], [-4.003, 6.029, -5.668], [-4.009, 10.017, -5.68], [-0.001, 2.004, -5.662], [-0.001, 6.019, -5.68], [2.005, 6.015, -4.253], [-2.005, 2.005, -4.253], [-2.005, 6.015, -4.253], [-2.005, 10.024, -4.253], [-6.015, 6.015, -4.253], [2.005, 8.019, -2.835], [-2.005, 4.01, -2.835], [-2.005, 8.019, -2.835], [-6.015, 4.01, -2.835], [2.005, 4.01, -2.835], [-4.01, 8.019, -1.418], [4.01, 8.019, -1.418], [0.0, 4.01, -1.418], [0.0, 8.019, -1.418], [-4.01, 4.01, -1.418], [-4.01, 10.024, 0.0], [0.0, 2.005, 0.0], [0.0, 6.015, 0.0], [-4.01, 2.005, 0.0], [-4.01, 6.015, 0.0], [-2.005, 6.015, 1.418], [-2.005, 10.024, 1.418], [-6.015, 6.015, 1.418], [2.005, 6.015, 1.418], [-2.005, 2.005, 1.418], [-2.005, 8.019, 2.835], [-6.015, 4.01, 2.835], [2.005, 4.01, 2.835], [2.005, 8.019, 2.835], [-2.005, 4.01, 2.835], [0.0, 4.01, 4.253], [0.0, 8.019, 4.253], [-4.01, 4.01, 4.253], [-4.01, 8.019, 4.253], [0.0, 0.0, 4.253], [-0.004, 6.013, 5.662], [-4.029, 2.012, 5.667], [-4.018, 6.013, 5.68], [-4.007, 10.025, 5.68], [0.011, 1.999, 5.669], [-2.011, 2.008, 7.051], [-2.003, 6.021, 7.083], [1.995, 6.004, 7.082], [-2.008, 10.047, 7.12], [-6.018, 5.992, 7.119], [1.962, 8.032, 8.46], [-1.981, 3.999, 8.473], [-1.989, 8.021, 8.507], [1.977, 4.005, 8.509], [-6.022, 4.01, 8.588], [-4.015, 8.018, 9.878], [3.905, 8.054, 9.928], [-3.931, 3.982, 9.946], [-0.025, 3.985, 9.95], [0.012, 8.041, 9.942], [-4.065, 10.018, 11.306], [-3.976, 6.033, 11.328], [-0.005, 6.016, 11.358], [-0.066, 2.016, 11.422], [-3.973, 1.976, 11.427], [-5.982, 5.338, 12.606], [-2.076, 10.714, 12.594], [-1.986, 6.364, 12.753], [1.983, 5.676, 12.749], [-2.022, 2.03, 13.034], [-1.571, 8.664, 14.128], [1.624, 3.386, 14.173], [2.769, 7.733, 14.216], [-2.731, 4.318, 14.229], [-4.753, 5.701, 15.292], [-3.225, 10.337, 15.247], [0.403, 1.311, 15.255], [-4.373, 2.711, 15.261], [0.597, 8.102, 15.328], [-0.559, 3.987, 15.357], [-2.11, 6.59, 15.433], [2.129, 5.489, 15.432], [-6.001, 3.99, 16.868], [-1.947, 2.03, 16.762], [-4.032, 8.003, 16.674], [0.014, 6.066, 16.86], [-5.06, 6.042, 18.181], [-0.974, 4.031, 18.21], [-2.976, 9.943, 18.132], [1.046, 8.091, 18.178], [0.052, 1.044, 18.169], [-3.957, 3.005, 18.17], [2.001, 4.951, 18.169], [-2.029, 7.108, 18.195], [-0.96, 9.052, 19.608], [3.03, 7.001, 19.486], [-2.999, 5.043, 19.467], [0.997, 3.023, 19.693]]}}, {"contact_face": "(110)", "contact_strains_percent": [0.1, -5.7], "area_angstrom2": 96.5, "formula": "Al54As53Au27Ga48", "electron_barrier_eV": 0.89, "hole_barrier_eV": 0.34, "interface_energy_J_per_m2": 0.85, "rough_electron_barriers_at_the_semiconductors_upper_and_lower_faces_from_the_field_in_its_middle_eV": [0.69, 1.09], "k_mesh": [4, 2, 1], "largest_force_eV_per_angstrom": 0.1, "relaxation_settled": true, "thickest_mixed_layer_angstrom": 1.1, "contact_atoms": 81, "contact_atoms_over_3.6_angstrom_from_the_semiconductors": 62, "structure_from_the_learned_potential": {"lattice_angstrom": [[8.019, 0.0, 0.0], [0.0, 12.029, 0.0], [2.027, 3.265, 39.289]], "species": ["Al", "Al", "Al", "Al", "Au", "Au", "Au", "Au", "Al", "Al", "Al", "Al", "Au", "Au", "Al", "Al", "Al", "Al", "Al", "Al", "Al", "Au", "Au", "Al", "As", "As", "As", "As", "Ga", "Ga", "Ga", "Ga", "Ga", "Ga", "As", "As", "As", "As", "As", "As", "Ga", "Ga", "Ga", "Ga", "Ga", "Ga", "As", "As", "As", "As", "As", "As", "Ga", "Ga", "Ga", "Ga", "Ga", "Ga", "As", "As", "As", "As", "As", "As", "Ga", "Ga", "Ga", "Ga", "Ga", "Ga", "As", "As", "As", "As", "As", "As", "Ga", "Ga", "Ga", "Ga", "Ga", "Ga", "As", "As", "As", "As", "As", "As", "Ga", "Ga", "Ga", "Ga", "Ga", "Ga", "As", "As", "As", "As", "As", "As", "Ga", "Ga", "Ga", "Ga", "Ga", "Ga", "As", "As", "As", "As", "As", "As", "Ga", "Ga", "Ga", "Ga", "Ga", "Ga", "As", "As", "As", "As", "As", "As", "Al", "Al", "Al", "Al", "Al", "Al", "As", "Au", "Au", "Au", "Au", "Au", "Au", "Al", "Al", "Al", "Al", "Al", "Al", "Au", "Al", "Al", "Al", "Al", "Al", "Al", "Al", "Al", "Al", "Al", "Au", "Au", "Au", "Au", "Al", "Al", "Al", "Al", "Al", "Al", "Al", "Al", "Au", "Au", "Au", "Au", "Al", "Al", "Al", "Al", "Al", "Al", "Al", "Al", "Au", "Au", "Au", "Au"], "cartesian_positions_angstrom": [[6.004, 10.394, -15.379], [6.005, 1.632, -15.356], [1.999, 10.395, -15.379], [1.998, 1.631, -15.356], [4.003, 8.884, -15.234], [4.003, 3.139, -15.16], [8.013, 8.898, -15.179], [8.013, 3.13, -15.148], [6.014, 4.667, -15.008], [1.988, 7.369, -14.996], [6.016, 7.369, -14.998], [1.988, 4.667, -15.007], [6.012, -0.009, -13.456], [1.997, -0.009, -13.456], [4.004, 10.57, -13.322], [4.004, 1.439, -13.278], [8.013, 10.569, -13.269], [8.014, 1.444, -13.247], [4.006, 7.606, -12.832], [4.006, 4.42, -12.791], [8.015, 7.564, -12.771], [5.998, 6.012, -12.727], [2.014, 6.012, -12.726], [8.014, 4.464, -12.747], [4.01, 9.506, -11.19], [4.012, 2.516, -11.16], [0.0, 9.473, -11.154], [0.002, 2.547, -11.138], [5.335, 6.004, -10.151], [2.672, 6.007, -10.153], [2.014, 9.875, -9.822], [6.006, 9.874, -9.821], [6.012, 2.145, -9.803], [2.013, 2.145, -9.805], [2.007, 12.021, -8.578], [6.016, 12.02, -8.578], [5.985, 7.86, -8.494], [5.989, 4.163, -8.485], [2.038, 7.861, -8.494], [2.037, 4.162, -8.485], [0.001, 7.941, -7.116], [0.001, 4.085, -7.11], [4.011, -0.004, -7.12], [0.002, -0.005, -7.118], [4.013, 4.032, -7.055], [4.012, 7.992, -7.059], [4.01, 1.994, -5.68], [4.01, 6.013, -5.625], [4.01, 10.027, -5.68], [8.02, 2.021, -5.709], [8.019, 6.014, -5.626], [8.02, 10.0, -5.709], [6.015, 10.024, -4.253], [6.015, 2.005, -4.253], [6.015, 6.015, -4.253], [2.005, 10.024, -4.253], [2.005, 2.005, -4.253], [2.005, 6.015, -4.253], [6.015, 0.0, -2.835], [6.015, 4.01, -2.835], [6.015, 8.019, -2.835], [2.005, 12.029, -2.835], [2.005, 4.01, -2.835], [2.005, 8.019, -2.835], [0.0, 8.019, -1.418], [0.0, 0.0, -1.418], [0.0, 4.01, -1.418], [4.01, 8.019, -1.418], [4.01, 0.0, -1.418], [4.01, 4.01, -1.418], [0.0, 10.024, 0.0], [0.0, 2.005, 0.0], [0.0, 6.015, 0.0], [4.01, 10.024, 0.0], [4.01, 2.005, 0.0], [4.01, 6.015, 0.0], [2.005, 6.015, 1.418], [2.005, 10.024, 1.418], [2.005, 2.005, 1.418], [6.015, 6.015, 1.418], [6.015, 10.024, 1.418], [6.015, 2.005, 1.418], [2.005, 8.019, 2.835], [2.005, 12.029, 2.835], [2.005, 4.01, 2.835], [6.015, 8.019, 2.835], [6.015, 12.029, 2.835], [6.015, 4.01, 2.835], [4.01, 4.01, 4.253], [4.01, 8.019, 4.253], [4.01, 0.0, 4.253], [8.019, 4.01, 4.253], [8.019, 8.019, 4.253], [8.019, 0.0, 4.253], [4.01, 6.023, 5.697], [4.01, 10.008, 5.663], [4.009, 2.013, 5.657], [8.016, 6.023, 5.698], [8.017, 10.008, 5.663], [8.018, 2.013, 5.657], [2.003, 2.015, 7.063], [6.013, 2.025, 7.066], [2.003, 10.007, 7.072], [6.013, 9.989, 7.079], [2.003, 6.031, 7.131], [6.012, 6.039, 7.14], [6.01, 12.017, 8.414], [2.002, 12.024, 8.433], [2.002, 3.993, 8.519], [6.011, 4.008, 8.531], [2.002, 8.051, 8.574], [6.011, 8.043, 8.611], [8.004, 12.01, 9.804], [4.017, 12.011, 9.806], [0.002, 3.989, 9.944], [4.0, 3.991, 9.946], [0.018, 8.08, 10.04], [3.984, 8.082, 10.042], [7.991, 1.912, 11.284], [4.027, 1.914, 11.286], [0.008, 10.172, 11.414], [3.991, 10.175, 11.418], [0.046, 5.984, 11.396], [3.953, 5.988, 11.397], [1.999, 1.528, 12.611], [6.01, 1.711, 12.743], [6.009, 5.944, 12.727], [1.998, 10.763, 12.804], [6.011, 10.541, 12.827], [1.999, 5.688, 12.876], [6.018, 8.203, 13.764], [6.022, 3.768, 14.122], [2.008, 3.489, 14.165], [6.022, 0.131, 14.854], [2.01, 9.17, 14.72], [2.013, 0.543, 15.039], [2.01, 6.337, 15.353], [7.934, 7.863, 15.362], [4.104, 7.862, 15.368], [7.863, 1.981, 15.226], [4.183, 1.981, 15.226], [0.062, 4.715, 15.43], [3.957, 4.716, 15.425], [6.02, 6.165, 15.648], [0.108, 10.864, 15.402], [3.916, 10.864, 15.403], [6.026, 10.897, 17.384], [6.028, 4.799, 17.746], [2.016, 10.954, 17.558], [2.017, 4.849, 17.593], [2.018, 1.67, 17.456], [2.017, 7.689, 17.626], [6.026, 1.629, 17.427], [6.026, 7.765, 17.662], [0.028, 9.337, 17.532], [0.006, 3.228, 17.566], [4.008, 9.338, 17.535], [4.032, 3.23, 17.564], [4.005, 7.898, 19.774], [4.037, 1.837, 19.73], [0.032, 7.897, 19.773], [-0.001, 1.837, 19.732], [0.029, 10.709, 19.771], [0.015, 4.693, 19.749], [4.006, 10.71, 19.773], [4.023, 4.693, 19.747], [6.03, 6.327, 19.793], [6.029, 0.231, 19.628], [2.02, 6.276, 19.772], [2.019, 0.288, 19.716], [2.019, 4.865, 21.923], [2.019, 10.868, 21.898], [6.028, 4.892, 21.922], [6.029, 10.839, 21.848], [6.029, 7.754, 21.956], [6.029, 1.635, 21.844], [2.02, 7.722, 21.945], [2.019, 1.672, 21.89], [4.038, 3.265, 21.939], [4.013, 9.3, 21.998], [0.004, 3.266, 21.94], [0.028, 9.299, 21.996]]}, "structure_relaxed_in_r2scan": {"lattice_angstrom": [[8.019, 0.0, 0.0], [0.0, 12.029, 0.0], [2.022, 3.271, 39.235]], "species": ["Al", "Al", "Al", "Al", "Au", "Au", "Au", "Au", "Al", "Al", "Al", "Al", "Au", "Au", "Al", "Al", "Al", "Al", "Al", "Al", "Al", "Au", "Au", "Al", "As", "As", "As", "As", "Ga", "Ga", "Ga", "Ga", "Ga", "Ga", "As", "As", "As", "As", "As", "As", "Ga", "Ga", "Ga", "Ga", "Ga", "Ga", "As", "As", "As", "As", "As", "As", "Ga", "Ga", "Ga", "Ga", "Ga", "Ga", "As", "As", "As", "As", "As", "As", "Ga", "Ga", "Ga", "Ga", "Ga", "Ga", "As", "As", "As", "As", "As", "As", "Ga", "Ga", "Ga", "Ga", "Ga", "Ga", "As", "As", "As", "As", "As", "As", "Ga", "Ga", "Ga", "Ga", "Ga", "Ga", "As", "As", "As", "As", "As", "As", "Ga", "Ga", "Ga", "Ga", "Ga", "Ga", "As", "As", "As", "As", "As", "As", "Ga", "Ga", "Ga", "Ga", "Ga", "Ga", "As", "As", "As", "As", "As", "As", "Al", "Al", "Al", "Al", "Al", "Al", "As", "Au", "Au", "Au", "Au", "Au", "Au", "Al", "Al", "Al", "Al", "Al", "Al", "Au", "Al", "Al", "Al", "Al", "Al", "Al", "Al", "Al", "Al", "Al", "Au", "Au", "Au", "Au", "Al", "Al", "Al", "Al", "Al", "Al", "Al", "Al", "Au", "Au", "Au", "Au", "Al", "Al", "Al", "Al", "Al", "Al", "Al", "Al", "Au", "Au", "Au", "Au"], "cartesian_positions_angstrom": [[6.015, 10.402, -15.347], [6.012, 1.619, -15.331], [1.997, 10.402, -15.346], [1.998, 1.62, -15.331], [4.006, 8.9, -15.228], [4.006, 3.126, -15.151], [8.016, 8.888, -15.2], [8.015, 3.132, -15.178], [6.012, 4.656, -15.034], [2.001, 7.374, -15.044], [6.011, 7.374, -15.044], [1.999, 4.655, -15.032], [6.018, -0.01, -13.424], [1.994, -0.01, -13.424], [4.006, 10.548, -13.299], [4.006, 1.454, -13.256], [8.016, 10.532, -13.28], [8.016, 1.48, -13.265], [4.006, 7.648, -12.841], [4.007, 4.382, -12.803], [8.017, 7.607, -12.826], [5.99, 6.016, -12.77], [2.024, 6.016, -12.771], [8.017, 4.419, -12.828], [4.009, 9.487, -11.168], [4.01, 2.531, -11.141], [-0.0, 9.466, -11.154], [-0.0, 2.56, -11.149], [5.306, 6.017, -10.127], [2.712, 6.017, -10.127], [2.008, 9.874, -9.817], [6.011, 9.874, -9.817], [6.016, 2.155, -9.801], [2.004, 2.156, -9.802], [2.002, 12.027, -8.591], [6.018, 12.026, -8.591], [6.0, 7.862, -8.48], [6.0, 4.173, -8.475], [2.02, 7.862, -8.479], [2.02, 4.173, -8.475], [0.0, 7.953, -7.099], [0.0, 4.079, -7.096], [4.01, -0.0, -7.134], [0.001, -0.002, -7.122], [4.01, 4.034, -7.057], [4.01, 7.996, -7.059], [4.01, 1.996, -5.683], [4.01, 6.015, -5.622], [4.01, 10.033, -5.683], [8.019, 2.021, -5.703], [8.019, 6.016, -5.621], [8.019, 10.007, -5.701], [6.015, 10.024, -4.253], [6.015, 2.005, -4.253], [6.015, 6.015, -4.253], [2.005, 10.024, -4.253], [2.005, 2.005, -4.253], [2.005, 6.015, -4.253], [6.015, 0.0, -2.835], [6.015, 4.01, -2.835], [6.015, 8.019, -2.835], [2.005, 12.029, -2.835], [2.005, 4.01, -2.835], [2.005, 8.019, -2.835], [0.0, 8.019, -1.418], [0.0, 0.0, -1.418], [0.0, 4.01, -1.418], [4.01, 8.019, -1.418], [4.01, 0.0, -1.418], [4.01, 4.01, -1.418], [0.0, 10.024, 0.0], [0.0, 2.005, 0.0], [0.0, 6.015, 0.0], [4.01, 10.024, 0.0], [4.01, 2.005, 0.0], [4.01, 6.015, 0.0], [2.005, 6.015, 1.418], [2.005, 10.024, 1.418], [2.005, 2.005, 1.418], [6.015, 6.015, 1.418], [6.015, 10.024, 1.418], [6.015, 2.005, 1.418], [2.005, 8.019, 2.835], [2.005, 12.029, 2.835], [2.005, 4.01, 2.835], [6.015, 8.019, 2.835], [6.015, 12.029, 2.835], [6.015, 4.01, 2.835], [4.01, 4.01, 4.253], [4.01, 8.019, 4.253], [4.01, 0.0, 4.253], [8.019, 4.01, 4.253], [8.019, 8.019, 4.253], [8.019, 0.0, 4.253], [4.01, 6.023, 5.704], [4.009, 10.008, 5.672], [4.009, 2.014, 5.663], [8.018, 6.023, 5.704], [8.018, 10.008, 5.672], [8.019, 2.014, 5.663], [2.004, 2.012, 7.068], [6.014, 2.031, 7.067], [2.004, 10.004, 7.084], [6.014, 9.986, 7.085], [2.004, 6.03, 7.138], [6.014, 6.037, 7.143], [6.013, 12.026, 8.416], [2.004, 12.026, 8.45], [2.004, 3.991, 8.526], [6.014, 4.009, 8.539], [2.004, 8.045, 8.591], [6.013, 8.037, 8.616], [7.999, 12.019, 9.82], [4.028, 12.019, 9.82], [0.007, 3.978, 9.955], [4.002, 3.979, 9.955], [0.014, 8.07, 10.054], [3.994, 8.071, 10.054], [7.995, 1.922, 11.315], [4.033, 1.923, 11.315], [-0.009, 10.168, 11.417], [4.017, 10.169, 11.418], [0.052, 5.967, 11.416], [3.955, 5.968, 11.416], [2.005, 1.472, 12.642], [6.014, 1.7, 12.785], [6.013, 5.954, 12.746], [2.003, 10.793, 12.75], [6.015, 10.54, 12.873], [2.004, 5.734, 12.905], [6.021, 8.192, 13.767], [6.022, 3.774, 14.126], [2.011, 3.472, 14.167], [6.021, 0.112, 14.896], [2.013, 9.157, 14.586], [2.012, 0.506, 15.157], [2.013, 6.372, 15.386], [7.932, 7.9, 15.373], [4.113, 7.901, 15.376], [7.866, 1.983, 15.234], [4.176, 1.983, 15.237], [0.064, 4.72, 15.424], [3.96, 4.719, 15.423], [6.022, 6.197, 15.641], [0.096, 10.792, 15.394], [3.928, 10.792, 15.394], [6.023, 10.917, 17.364], [6.024, 4.809, 17.718], [2.014, 10.948, 17.552], [2.014, 4.872, 17.574], [2.014, 1.679, 17.515], [2.014, 7.725, 17.651], [6.023, 1.645, 17.45], [6.023, 7.758, 17.664], [0.012, 9.345, 17.553], [0.009, 3.244, 17.534], [4.016, 9.346, 17.555], [4.019, 3.244, 17.535], [4.013, 7.867, 19.749], [4.036, 1.839, 19.705], [0.017, 7.868, 19.749], [-0.004, 1.838, 19.704], [0.02, 10.728, 19.754], [0.019, 4.696, 19.726], [4.01, 10.727, 19.756], [4.012, 4.696, 19.727], [6.025, 6.306, 19.775], [6.025, 0.232, 19.623], [2.015, 6.278, 19.742], [2.016, 0.282, 19.713], [2.017, 4.872, 21.877], [2.017, 10.852, 21.865], [6.027, 4.885, 21.891], [6.026, 10.857, 21.832], [6.027, 7.713, 21.92], [6.027, 1.644, 21.806], [2.016, 7.716, 21.891], [2.017, 1.672, 21.854], [4.03, 3.268, 21.903], [4.022, 9.283, 21.939], [0.004, 3.268, 21.902], [0.011, 9.284, 21.938]]}}, {"contact_face": "(100)", "contact_strains_percent": [-5.7, -5.7], "area_angstrom2": 64.3, "formula": "Al35As36Au16Ga32", "electron_barrier_eV": 0.5, "hole_barrier_eV": 0.73, "interface_energy_J_per_m2": 0.75, "k_mesh": [4, 4, 1], "largest_force_eV_per_angstrom": 0.065, "relaxation_settled": true, "thickest_mixed_layer_angstrom": 0.0, "contact_atoms": 51, "contact_atoms_over_3.6_angstrom_from_the_semiconductors": 41, "structure_from_the_learned_potential": {"lattice_angstrom": [[8.019, 0.0, 0.0], [0.0, 8.019, 0.0], [-1.999, 2.023, 38.878]], "species": ["Al", "Al", "Al", "Al", "Al", "Al", "Al", "Al", "Au", "Au", "Au", "Au", "Al", "Al", "Al", "Al", "Al", "As", "As", "As", "As", "Ga", "Ga", "Ga", "Ga", "As", "As", "As", "As", "Ga", "Ga", "Ga", "Ga", "As", "As", "As", "As", "Ga", "Ga", "Ga", "Ga", "As", "As", "As", "As", "Ga", "Ga", "Ga", "Ga", "As", "As", "As", "As", "Ga", "Ga", "Ga", "Ga", "As", "As", "As", "As", "Ga", "Ga", "Ga", "Ga", "As", "As", "As", "As", "Ga", "Ga", "Ga", "Ga", "As", "As", "As", "As", "Ga", "Ga", "Ga", "Ga", "As", "As", "As", "As", "Al", "Al", "Al", "Al", "Al", "Au", "Au", "Au", "Au", "Al", "Al", "Al", "Al", "Al", "Al", "Al", "Al", "Au", "Au", "Au", "Au", "Al", "Al", "Al", "Al", "Al", "Al", "Al", "Al", "Al", "Au", "Au", "Au", "Au"], "cartesian_positions_angstrom": [[6.035, 6.008, -16.071], [1.98, 6.006, -15.953], [1.974, 1.997, -16.294], [8.005, 3.95, -16.142], [4.026, 8.06, -16.058], [4.024, 3.954, -16.06], [8.006, 8.064, -16.142], [6.038, 2.0, -16.13], [1.985, 3.856, -14.544], [1.986, 8.16, -14.544], [6.033, 3.951, -14.44], [6.037, 8.07, -14.439], [6.027, 6.008, -13.057], [0.113, 3.913, -12.891], [3.896, 0.078, -12.921], [0.116, 0.072, -12.888], [3.894, 3.916, -12.92], [0.017, 6.001, -11.412], [3.996, 6.007, -11.438], [8.015, 1.994, -11.354], [4.022, 1.996, -11.378], [2.014, 2.002, -9.974], [6.01, 2.0, -9.954], [6.009, 6.009, -9.912], [2.013, 6.013, -9.883], [6.013, 3.997, -8.52], [6.013, 0.002, -8.52], [2.009, 3.985, -8.519], [2.01, 0.018, -8.516], [8.015, 4.013, -7.093], [8.015, 8.013, -7.092], [4.015, 4.012, -7.089], [4.016, 8.013, -7.088], [4.01, 6.011, -5.674], [4.01, 2.003, -5.68], [8.02, 6.011, -5.677], [8.021, 2.003, -5.683], [6.015, 2.005, -4.253], [6.015, 6.015, -4.253], [2.005, 2.005, -4.253], [2.005, 6.015, -4.253], [6.015, 4.01, -2.835], [6.015, 0.0, -2.835], [2.005, 4.01, -2.835], [2.005, 0.0, -2.835], [0.0, 0.0, -1.418], [0.0, 4.01, -1.418], [4.01, 0.0, -1.418], [4.01, 4.01, -1.418], [0.0, 2.005, 0.0], [0.0, 6.015, 0.0], [4.01, 2.005, 0.0], [4.01, 6.015, 0.0], [2.005, 6.015, 1.418], [2.005, 2.005, 1.418], [6.015, 6.015, 1.418], [6.015, 2.005, 1.418], [2.005, 0.0, 2.835], [2.005, 4.01, 2.835], [6.015, 0.0, 2.835], [6.015, 4.01, 2.835], [4.01, 4.01, 4.253], [4.01, 0.0, 4.253], [8.019, 4.01, 4.253], [8.019, 0.0, 4.253], [4.005, 6.016, 5.677], [4.005, 2.002, 5.676], [8.022, 6.018, 5.68], [8.022, 2.0, 5.679], [2.006, 6.016, 7.096], [2.006, 2.009, 7.096], [6.011, 6.015, 7.084], [6.011, 2.01, 7.083], [1.984, 0.003, 8.54], [6.031, 8.022, 8.519], [1.995, 4.011, 8.517], [6.023, 4.011, 8.5], [4.018, 0.005, 9.907], [4.017, 4.015, 9.892], [-0.013, 0.003, 9.984], [-0.008, 4.013, 9.94], [-0.021, 2.024, 11.367], [-0.021, 6.0, 11.367], [4.026, 6.005, 11.418], [4.027, 2.025, 11.419], [6.105, 6.078, 12.942], [6.103, 1.958, 12.943], [1.922, 1.962, 12.857], [1.92, 6.073, 12.858], [4.036, 4.019, 13.093], [6.018, 4.018, 14.574], [1.956, 4.017, 14.422], [6.028, 0.008, 14.488], [1.997, 0.007, 14.398], [1.988, 2.047, 15.964], [1.988, 5.986, 15.965], [4.03, 0.009, 15.932], [7.994, 0.008, 15.971], [8.023, 4.018, 16.187], [6.024, 1.99, 16.184], [6.023, 6.043, 16.186], [3.993, 4.018, 16.247], [8.075, 6.072, 17.822], [8.074, 1.964, 17.822], [3.948, 6.102, 17.801], [3.948, 1.936, 17.801], [2.005, 0.008, 17.746], [8.009, 0.009, 19.625], [8.038, 4.018, 19.422], [4.024, 0.011, 19.622], [3.991, 4.02, 19.346], [2.007, 6.026, 19.609], [2.007, 2.012, 19.608], [6.007, 6.052, 19.402], [6.008, 1.985, 19.402], [5.969, 4.018, 20.981], [6.024, 0.009, 21.166], [2.063, 4.018, 21.102], [2.001, 0.008, 21.264]]}, "structure_relaxed_in_r2scan": {"lattice_angstrom": [[8.019, 0.0, 0.0], [0.0, 8.019, 0.0], [-2.008, 2.02, 38.907]], "species": ["Al", "Al", "Al", "Al", "Al", "Al", "Al", "Al", "Au", "Au", "Au", "Au", "Al", "Al", "Al", "Al", "Al", "As", "As", "As", "As", "Ga", "Ga", "Ga", "Ga", "As", "As", "As", "As", "Ga", "Ga", "Ga", "Ga", "As", "As", "As", "As", "Ga", "Ga", "Ga", "Ga", "As", "As", "As", "As", "Ga", "Ga", "Ga", "Ga", "As", "As", "As", "As", "Ga", "Ga", "Ga", "Ga", "As", "As", "As", "As", "Ga", "Ga", "Ga", "Ga", "As", "As", "As", "As", "Ga", "Ga", "Ga", "Ga", "As", "As", "As", "As", "Ga", "Ga", "Ga", "Ga", "As", "As", "As", "As", "Al", "Al", "Al", "Al", "Al", "Au", "Au", "Au", "Au", "Al", "Al", "Al", "Al", "Al", "Al", "Al", "Al", "Au", "Au", "Au", "Au", "Al", "Al", "Al", "Al", "Al", "Al", "Al", "Al", "Al", "Au", "Au", "Au", "Au"], "cartesian_positions_angstrom": [[6.032, 6.008, -16.119], [1.982, 6.007, -16.029], [1.978, 1.997, -16.178], [8.015, 3.96, -16.203], [4.014, 8.047, -16.112], [4.014, 3.967, -16.112], [8.016, 8.054, -16.202], [6.044, 1.998, -16.152], [1.982, 3.952, -14.564], [1.982, 8.06, -14.563], [6.037, 3.97, -14.49], [6.037, 8.047, -14.49], [6.02, 6.009, -13.063], [0.118, 3.925, -12.892], [3.886, 0.073, -12.924], [0.118, 0.073, -12.892], [3.885, 3.929, -12.924], [0.021, 6.008, -11.392], [3.993, 6.011, -11.418], [8.008, 2.0, -11.353], [4.024, 2.001, -11.38], [2.013, 2.001, -9.982], [6.009, 2.001, -9.956], [6.014, 6.011, -9.904], [2.01, 6.011, -9.868], [6.012, 3.993, -8.509], [6.012, 0.01, -8.509], [2.01, 3.981, -8.508], [2.01, 0.022, -8.508], [8.016, 4.011, -7.094], [8.016, 8.014, -7.094], [4.015, 4.011, -7.088], [4.015, 8.014, -7.088], [4.01, 6.013, -5.667], [4.009, 2.003, -5.67], [8.02, 6.013, -5.67], [8.021, 2.003, -5.674], [6.015, 2.005, -4.253], [6.015, 6.015, -4.253], [2.005, 2.005, -4.253], [2.005, 6.015, -4.253], [6.015, 4.01, -2.835], [6.015, 0.0, -2.835], [2.005, 4.01, -2.835], [2.005, 0.0, -2.835], [0.0, 0.0, -1.418], [0.0, 4.01, -1.418], [4.01, 0.0, -1.418], [4.01, 4.01, -1.418], [0.0, 2.005, 0.0], [0.0, 6.015, 0.0], [4.01, 2.005, 0.0], [4.01, 6.015, 0.0], [2.005, 6.015, 1.418], [2.005, 2.005, 1.418], [6.015, 6.015, 1.418], [6.015, 2.005, 1.418], [2.005, 0.0, 2.835], [2.005, 4.01, 2.835], [6.015, 0.0, 2.835], [6.015, 4.01, 2.835], [4.01, 4.01, 4.253], [4.01, 0.0, 4.253], [8.019, 4.01, 4.253], [8.019, 0.0, 4.253], [4.006, 6.017, 5.67], [4.006, 2.004, 5.67], [8.022, 6.018, 5.672], [8.021, 2.003, 5.672], [2.007, 6.018, 7.096], [2.007, 2.006, 7.095], [6.011, 6.015, 7.083], [6.011, 2.008, 7.083], [1.982, 0.003, 8.524], [6.041, 8.022, 8.502], [1.988, 4.012, 8.506], [6.023, 4.012, 8.493], [4.023, 0.005, 9.877], [4.011, 4.013, 9.888], [-0.01, 0.003, 9.987], [-0.011, 4.013, 9.94], [-0.022, 2.032, 11.358], [-0.021, 5.995, 11.358], [4.032, 6.024, 11.391], [4.032, 2.005, 11.391], [6.1, 6.101, 12.935], [6.099, 1.93, 12.936], [1.935, 1.932, 12.847], [1.936, 6.099, 12.847], [4.045, 4.016, 13.068], [6.009, 4.016, 14.589], [1.991, 4.016, 14.433], [6.007, 0.006, 14.524], [2.01, 0.006, 14.395], [1.993, 2.046, 15.999], [1.993, 5.986, 15.999], [4.011, 0.007, 15.942], [8.01, 0.007, 15.936], [8.037, 4.016, 16.197], [6.018, 1.984, 16.256], [6.018, 6.047, 16.256], [3.986, 4.017, 16.26], [8.081, 6.08, 17.824], [8.081, 1.952, 17.825], [3.942, 6.082, 17.824], [3.942, 1.952, 17.824], [1.998, 0.007, 17.779], [7.992, 0.007, 19.644], [8.046, 4.016, 19.424], [4.024, 0.007, 19.624], [3.979, 4.017, 19.431], [2.0, 6.015, 19.636], [2.0, 2.019, 19.636], [6.013, 6.045, 19.416], [6.012, 1.989, 19.416], [6.007, 4.017, 21.012], [6.001, 0.008, 21.169], [2.011, 4.017, 21.146], [2.005, 0.007, 21.252]]}}, {"contact_face": "(110)", "contact_strains_percent": [0.1, -5.7], "area_angstrom2": 96.5, "formula": "Al52As54Au23Ga48", "electron_barrier_eV": 0.71, "hole_barrier_eV": 0.51, "interface_energy_J_per_m2": 1.13, "k_mesh": [6, 2, 1], "largest_force_eV_per_angstrom": 0.047, "relaxation_settled": true, "thickest_mixed_layer_angstrom": 0.0, "contact_atoms": 75, "contact_atoms_over_3.6_angstrom_from_the_semiconductors": 58, "structure_from_the_learned_potential": {"lattice_angstrom": [[4.01, 4.01, 0.0], [-12.029, 12.029, 0.0], [-6.833, 4.066, 38.789]], "species": ["Al", "Al", "Al", "Al", "Au", "Al", "Al", "Au", "Al", "Au", "Al", "Au", "Al", "Au", "Al", "Au", "Al", "Al", "Al", "Al", "As", "As", "As", "As", "As", "As", "Ga", "Ga", "Ga", "Ga", "Ga", "Ga", "As", "As", "As", "As", "As", "As", "Ga", "Ga", "Ga", "Ga", "Ga", "Ga", "As", "As", "As", "As", "As", "As", "Ga", "Ga", "Ga", "Ga", "Ga", "Ga", "As", "As", "As", "As", "As", "As", "Ga", "Ga", "Ga", "Ga", "Ga", "Ga", "As", "As", "As", "As", "As", "As", "Ga", "Ga", "Ga", "Ga", "Ga", "Ga", "As", "As", "As", "As", "As", "As", "Ga", "Ga", "Ga", "Ga", "Ga", "Ga", "As", "As", "As", "As", "As", "As", "Ga", "Ga", "Ga", "Ga", "Ga", "Ga", "As", "As", "As", "As", "As", "As", "Ga", "Ga", "Ga", "Ga", "Ga", "Ga", "As", "As", "As", "As", "As", "As", "Al", "Al", "Al", "Al", "Al", "Al", "Au", "Au", "Al", "Au", "Al", "Al", "Au", "Au", "Al", "Al", "Al", "Al", "Al", "Al", "Al", "Al", "Al", "Al", "Al", "Al", "Al", "Au", "Au", "Au", "Au", "Al", "Al", "Al", "Al", "Al", "Al", "Al", "Al", "Au", "Au", "Au", "Au", "Al", "Al", "Al", "Al", "Al", "Al", "Al", "Al", "Au", "Au", "Au", "Au"], "cartesian_positions_angstrom": [[-7.388, 12.502, -15.936], [-3.531, 10.37, -15.257], [-0.339, 7.311, -15.138], [2.54, 4.607, -15.072], [0.054, 4.795, -15.095], [-2.453, 5.41, -14.944], [0.576, 2.3, -14.824], [-2.829, 7.978, -14.892], [-8.059, 9.742, -14.729], [-8.9, 14.191, -14.819], [-9.921, 11.73, -14.596], [-5.716, 11.316, -14.492], [-5.236, 5.733, -13.663], [-5.846, 8.189, -14.355], [-7.73, 11.952, -12.962], [-3.354, 4.104, -12.953], [-11.926, 11.965, -12.951], [-3.906, 11.944, -12.732], [-0.731, 4.049, -12.769], [-3.988, 8.167, -12.618], [-0.038, 1.969, -11.51], [-7.982, 13.964, -11.477], [0.005, 6.06, -11.489], [-7.992, 10.019, -11.372], [-4.069, 6.095, -11.288], [-3.961, 10.087, -11.162], [1.99, 1.978, -10.053], [1.97, 5.93, -10.005], [-10.023, 10.017, -9.966], [-6.062, 10.034, -9.857], [-1.916, 6.043, -9.96], [-5.98, 6.033, -9.758], [-1.997, 3.977, -8.595], [-10.04, 12.033, -8.569], [2.01, 3.952, -8.568], [-6.024, 12.057, -8.494], [-6.004, 8.055, -8.418], [-1.993, 7.994, -8.454], [-0.003, 3.982, -7.141], [4.003, 4.005, -7.124], [-8.048, 12.053, -7.107], [-3.962, 3.984, -7.097], [-4.03, 12.048, -7.056], [-3.99, 8.022, -7.032], [-8.027, 10.052, -5.67], [-8.023, 14.043, -5.678], [-4.003, 5.991, -5.666], [-4.008, 10.037, -5.652], [-0.003, 1.996, -5.689], [0.009, 5.984, -5.689], [-6.015, 6.015, -4.253], [-6.015, 10.024, -4.253], [-2.005, 2.005, -4.253], [-2.005, 6.015, -4.253], [-10.024, 10.024, -4.253], [2.005, 2.005, -4.253], [-6.015, 8.019, -2.835], [-6.015, 12.029, -2.835], [-2.005, 4.01, -2.835], [-2.005, 8.019, -2.835], [-10.024, 12.029, -2.835], [2.005, 4.01, -2.835], [-4.01, 4.01, -1.418], [-4.01, 8.019, -1.418], [0.0, 0.0, -1.418], [0.0, 4.01, -1.418], [-8.019, 8.019, -1.418], [-8.019, 12.029, -1.418], [-4.01, 6.015, 0.0], [-4.01, 10.024, 0.0], [0.0, 2.005, 0.0], [0.0, 6.015, 0.0], [-8.019, 10.024, 0.0], [-8.019, 14.034, 0.0], [-2.005, 2.005, 1.418], [-2.005, 6.015, 1.418], [-10.024, 10.024, 1.418], [2.005, 2.005, 1.418], [-6.015, 6.015, 1.418], [-6.015, 10.024, 1.418], [-2.005, 4.01, 2.835], [-2.005, 8.019, 2.835], [-10.024, 12.029, 2.835], [2.005, 4.01, 2.835], [-6.015, 8.019, 2.835], [-6.015, 12.029, 2.835], [0.0, 0.0, 4.253], [0.0, 4.01, 4.253], [-8.019, 8.019, 4.253], [-8.019, 12.029, 4.253], [-4.01, 4.01, 4.253], [-4.01, 8.019, 4.253], [-0.02, 2.005, 5.666], [-0.008, 6.022, 5.689], [-8.017, 10.023, 5.66], [-8.03, 14.036, 5.666], [-3.999, 6.012, 5.692], [-3.99, 10.016, 5.674], [1.981, 2.019, 7.062], [-6.017, 14.031, 7.056], [-6.006, 10.002, 7.062], [-2.012, 2.044, 7.107], [-1.992, 9.991, 7.122], [-2.002, 6.038, 7.144], [-10.04, 12.033, 8.461], [1.957, 4.017, 8.493], [-5.998, 12.02, 8.465], [-6.031, 8.015, 8.496], [-1.982, 4.026, 8.572], [-1.992, 8.02, 8.609], [3.966, 4.009, 9.833], [-8.016, 11.936, 9.821], [-4.015, 12.013, 9.913], [0.021, 4.097, 10.014], [-4.074, 8.027, 9.965], [-3.954, 4.02, 10.04], [-7.954, 13.985, 11.27], [0.007, 1.952, 11.349], [-8.075, 10.022, 11.334], [-4.008, 10.059, 11.4], [-4.011, 6.055, 11.443], [0.019, 6.048, 11.572], [-10.0, 13.322, 12.591], [-6.059, 10.088, 12.72], [-2.061, 6.786, 12.86], [-2.001, 9.428, 12.81], [-6.046, 14.209, 12.848], [-1.915, 2.083, 12.992], [2.881, 3.668, 13.074], [-9.692, 12.102, 14.755], [-7.046, 11.858, 14.777], [-3.612, 6.136, 14.961], [-3.906, 8.708, 14.907], [-3.315, 3.599, 15.06], [-0.8, 3.104, 15.092], [-6.45, 9.278, 15.006], [1.738, 2.668, 15.082], [-6.104, 6.769, 15.106], [-1.108, 5.603, 15.168], [-0.18, 0.635, 15.166], [-8.975, 9.64, 15.163], [-1.667, 2.089, 17.33], [-4.592, 5.148, 17.211], [-7.584, 8.181, 17.135], [-10.665, 11.137, 17.109], [-2.66, 7.144, 17.215], [-5.599, 10.152, 17.256], [-8.684, 13.054, 17.054], [0.3, 4.087, 17.242], [-3.088, 9.666, 17.21], [-6.149, 12.631, 17.153], [2.83, 3.552, 17.237], [-0.159, 6.621, 17.36], [-1.093, 5.645, 19.576], [-4.136, 8.655, 19.359], [-7.161, 11.623, 19.319], [1.889, 2.578, 19.415], [-6.141, 6.603, 19.413], [-9.2, 9.582, 19.384], [-0.152, 0.565, 19.409], [-3.136, 3.616, 19.508], [-6.666, 9.109, 19.365], [-9.674, 12.094, 19.329], [-0.618, 3.108, 19.47], [-3.608, 6.147, 19.431], [-4.661, 5.21, 21.592], [-7.736, 8.072, 21.452], [-10.656, 11.092, 21.6], [-1.444, 2.073, 21.694], [-5.716, 10.026, 21.576], [-8.719, 13.053, 21.567], [0.366, 4.132, 21.65], [-2.617, 7.109, 21.669], [-6.212, 12.56, 21.564], [2.882, 3.567, 21.591], [-0.041, 6.698, 21.837], [-3.165, 9.598, 21.586]]}, "structure_relaxed_in_r2scan": {"lattice_angstrom": [[4.01, 4.01, 0.0], [-12.029, 12.029, 0.0], [-6.843, 4.115, 38.721]], "species": ["Al", "Al", "Al", "Al", "Au", "Al", "Al", "Au", "Al", "Au", "Al", "Au", "Al", "Au", "Al", "Au", "Al", "Al", "Al", "Al", "As", "As", "As", "As", "As", "As", "Ga", "Ga", "Ga", "Ga", "Ga", "Ga", "As", "As", "As", "As", "As", "As", "Ga", "Ga", "Ga", "Ga", "Ga", "Ga", "As", "As", "As", "As", "As", "As", "Ga", "Ga", "Ga", "Ga", "Ga", "Ga", "As", "As", "As", "As", "As", "As", "Ga", "Ga", "Ga", "Ga", "Ga", "Ga", "As", "As", "As", "As", "As", "As", "Ga", "Ga", "Ga", "Ga", "Ga", "Ga", "As", "As", "As", "As", "As", "As", "Ga", "Ga", "Ga", "Ga", "Ga", "Ga", "As", "As", "As", "As", "As", "As", "Ga", "Ga", "Ga", "Ga", "Ga", "Ga", "As", "As", "As", "As", "As", "As", "Ga", "Ga", "Ga", "Ga", "Ga", "Ga", "As", "As", "As", "As", "As", "As", "Al", "Al", "Al", "Al", "Al", "Al", "Au", "Au", "Al", "Au", "Al", "Al", "Au", "Au", "Al", "Al", "Al", "Al", "Al", "Al", "Al", "Al", "Al", "Al", "Al", "Al", "Al", "Au", "Au", "Au", "Au", "Al", "Al", "Al", "Al", "Al", "Al", "Al", "Al", "Au", "Au", "Au", "Au", "Al", "Al", "Al", "Al", "Al", "Al", "Al", "Al", "Au", "Au", "Au", "Au"], "cartesian_positions_angstrom": [[-7.404, 12.447, -15.889], [-3.491, 10.371, -15.264], [-0.342, 7.326, -15.127], [2.554, 4.588, -15.08], [0.065, 4.822, -15.099], [-2.444, 5.398, -14.877], [0.546, 2.331, -14.853], [-2.788, 7.992, -14.859], [-8.087, 9.719, -14.727], [-8.923, 14.176, -14.884], [-9.93, 11.702, -14.572], [-5.695, 11.283, -14.519], [-5.24, 5.774, -13.594], [-5.837, 8.2, -14.338], [-7.725, 11.968, -12.966], [-3.415, 4.086, -12.905], [-11.983, 11.982, -12.954], [-3.89, 11.946, -12.726], [-0.725, 4.061, -12.786], [-3.983, 8.176, -12.6], [-0.058, 1.984, -11.494], [-7.975, 13.981, -11.477], [-0.001, 6.033, -11.438], [-7.983, 10.032, -11.373], [-4.052, 6.131, -11.25], [-3.963, 10.102, -11.156], [1.994, 1.994, -10.055], [1.972, 5.933, -9.982], [-10.018, 10.03, -9.968], [-6.057, 10.041, -9.851], [-1.91, 6.045, -9.927], [-5.982, 6.052, -9.755], [-2.003, 3.977, -8.571], [-10.041, 12.046, -8.57], [2.01, 3.957, -8.553], [-6.026, 12.069, -8.49], [-6.011, 8.066, -8.405], [-1.996, 8.007, -8.446], [-0.004, 3.981, -7.132], [4.006, 4.007, -7.122], [-8.05, 12.058, -7.109], [-3.969, 3.985, -7.088], [-4.034, 12.056, -7.052], [-3.993, 8.025, -7.032], [-8.029, 10.059, -5.666], [-8.022, 14.047, -5.676], [-4.004, 5.996, -5.663], [-4.008, 10.041, -5.65], [-0.002, 1.996, -5.684], [0.007, 5.984, -5.683], [-6.015, 6.015, -4.253], [-6.015, 10.024, -4.253], [-2.005, 2.005, -4.253], [-2.005, 6.015, -4.253], [-10.024, 10.024, -4.253], [2.005, 2.005, -4.253], [-6.015, 8.019, -2.835], [-6.015, 12.029, -2.835], [-2.005, 4.01, -2.835], [-2.005, 8.019, -2.835], [-10.024, 12.029, -2.835], [2.005, 4.01, -2.835], [-4.01, 4.01, -1.418], [-4.01, 8.019, -1.418], [0.0, 0.0, -1.418], [0.0, 4.01, -1.418], [-8.019, 8.019, -1.418], [-8.019, 12.029, -1.418], [-4.01, 6.015, 0.0], [-4.01, 10.024, 0.0], [0.0, 2.005, 0.0], [0.0, 6.015, 0.0], [-8.019, 10.024, 0.0], [-8.019, 14.034, 0.0], [-2.005, 2.005, 1.418], [-2.005, 6.015, 1.418], [-10.024, 10.024, 1.418], [2.005, 2.005, 1.418], [-6.015, 6.015, 1.418], [-6.015, 10.024, 1.418], [-2.005, 4.01, 2.835], [-2.005, 8.019, 2.835], [-10.024, 12.029, 2.835], [2.005, 4.01, 2.835], [-6.015, 8.019, 2.835], [-6.015, 12.029, 2.835], [0.0, 0.0, 4.253], [0.0, 4.01, 4.253], [-8.019, 8.019, 4.253], [-8.019, 12.029, 4.253], [-4.01, 4.01, 4.253], [-4.01, 8.019, 4.253], [-0.02, 2.004, 5.667], [-0.008, 6.021, 5.688], [-8.015, 10.024, 5.658], [-8.03, 14.037, 5.665], [-3.996, 6.011, 5.692], [-3.985, 10.015, 5.67], [1.984, 2.014, 7.069], [-6.016, 14.03, 7.059], [-6.0, 10.0, 7.059], [-2.012, 2.033, 7.109], [-1.989, 9.984, 7.121], [-2.0, 6.034, 7.147], [-10.031, 12.03, 8.466], [1.96, 4.012, 8.5], [-5.987, 12.014, 8.454], [-6.021, 8.013, 8.485], [-1.98, 4.014, 8.568], [-1.989, 8.017, 8.607], [3.979, 4.001, 9.847], [-7.997, 11.936, 9.823], [-4.006, 12.016, 9.904], [0.016, 4.082, 10.023], [-4.071, 8.013, 9.967], [-3.95, 4.019, 10.038], [-7.95, 13.978, 11.258], [0.016, 1.934, 11.381], [-8.063, 10.016, 11.329], [-4.004, 10.055, 11.374], [-4.016, 6.046, 11.442], [0.008, 6.044, 11.572], [-9.956, 13.311, 12.603], [-6.039, 10.098, 12.718], [-2.086, 6.814, 12.873], [-2.021, 9.436, 12.798], [-6.046, 14.151, 12.832], [-1.937, 2.104, 13.011], [2.839, 3.713, 13.068], [-9.686, 12.092, 14.773], [-7.051, 11.846, 14.812], [-3.606, 6.137, 15.017], [-3.949, 8.703, 14.92], [-3.29, 3.596, 15.084], [-0.791, 3.098, 15.13], [-6.492, 9.254, 15.003], [1.755, 2.645, 15.093], [-6.092, 6.729, 15.098], [-1.111, 5.602, 15.156], [-0.164, 0.633, 15.176], [-9.019, 9.643, 15.175], [-1.672, 2.085, 17.342], [-4.62, 5.15, 17.204], [-7.599, 8.168, 17.131], [-10.66, 11.135, 17.128], [-2.642, 7.142, 17.225], [-5.605, 10.159, 17.23], [-8.687, 13.071, 17.064], [0.324, 4.093, 17.245], [-3.116, 9.648, 17.19], [-6.167, 12.623, 17.164], [2.84, 3.565, 17.22], [-0.15, 6.626, 17.338], [-1.097, 5.648, 19.529], [-4.138, 8.644, 19.338], [-7.149, 11.639, 19.343], [1.885, 2.598, 19.388], [-6.148, 6.625, 19.338], [-9.189, 9.601, 19.343], [-0.146, 0.576, 19.36], [-3.143, 3.608, 19.476], [-6.654, 9.122, 19.334], [-9.663, 12.111, 19.336], [-0.638, 3.118, 19.457], [-3.624, 6.135, 19.412], [-4.687, 5.197, 21.547], [-7.72, 8.098, 21.412], [-10.629, 11.123, 21.598], [-1.435, 2.068, 21.68], [-5.72, 10.079, 21.524], [-8.684, 13.078, 21.534], [0.389, 4.127, 21.584], [-2.643, 7.132, 21.599], [-6.174, 12.612, 21.55], [2.915, 3.582, 21.53], [-0.076, 6.682, 21.78], [-3.168, 9.638, 21.514]]}}], "notes_on_the_results": {"notes": ["in cells 1, 2, 3 and 4 the two interfaces together are rich in the semiconductor's anions, as the search could choose among a face's endings and add atoms; a real contact with fewer to draw on could have another barrier", "the search could add or remove atoms at the chemical potentials given, as if from a reservoir, and the interface energy includes what that gained; had the two crystals been their only source, with pure elements left over, the same cells would give 1.22 J/m², or less if those elements reacted in turn", "the calculated gap is 0.2 to 0.4 eV narrower than the measured one"]}, "run_times": ["structure search with the learned potential PET-MAD, 5 runs (119 to 182 atoms): 353 to 807 s each on 16 vCPUs (AMD EPYC, Intel Xeon).", "r²SCAN relaxation in our DFT code, 4 runs (119 to 182 atoms): 98 to 300 s each on 16 vCPUs (AMD EPYC, Intel Xeon).", "r²SCAN single point in our DFT code (135 atoms): 743 s on 16 vCPUs (AMD EPYC).", "r²SCAN single point in our DFT code, 2 runs (177 to 182 atoms): 109 to 128 s each on 60 vCPUs (Intel Xeon).", "r²SCAN single point in our DFT code (119 atoms): 137 s on 16 vCPUs (AMD EPYC)."]}